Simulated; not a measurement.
{"formula": "Cs2NaYF6", "space_group": "Fm-3m", "property": "large polarons", "method": {"name": "r²SCAN, by Fröhlich's model and Feynman's solution of it, from the band masses, the Born charges and the vibrations at Γ", "program": "dft", "known_error": "In our tests on six simple semiconductors and halides, the electrons' coupling lay within 20% of the value that follows from measurements in five (listed by Devreese, arXiv:cond-mat/0004497) and was half of it in CuCl (whose measured phonon we took from memory), and holes, edges of d or f bands and compounds of Pb, Bi or Po weren't tested."}, "notes": ["Masses are in electron masses, at the polar phonons' energy from each band edge, and α is the Fröhlich coupling. The model leaves out short-range forces, which can trap a carrier whatever its α.", "The remaining notes are on the crystal's structure and ground state.", "The gap of a halide in r²SCAN is typically 25 to 35% too narrow, by our tests."], "caution": "Some of these results are doubtful; see the notes after them.", "structure": {"cell": {"a": 9.025}, "sites": [["Cs", "8c", 0.25, 0.25, 0.25], ["Na", "4a", 0, 0, 0], ["Y", "4b", 0.5, 0.5, 0.5], ["F", "24e", 0.2589, 0, 0]], "relaxed_in": "r²SCAN", "starting_structure": "a calculated one from the Materials Project"}, "values": {"electron_frohlich_coupling": 4.32, "electron_polaron_binding_meV": 165, "electron_polaron_mass_m_e": 1.3, "hole_frohlich_coupling": 19.2, "hole_polaron_binding_meV": null, "hole_polaron_mass_m_e": null, "mean_longitudinal_polar_phonon_meV": 36}, "ground_state": {"method": "r²SCAN", "program": "dft", "energy_above_hull_meV_per_atom": 0, "magnetic_order": "none"}, "notes_on_the_results": {"notes": ["ε∞ is 2.23 and ε₀ is 7.68, and 1/ε∞ − 1/ε₀, as a mean over directions, is 0.318. The longitudinal polar modes that screen most lie between 13 and 56 meV. One mean stands for them only roughly.", "Electrons, at Γ: the conductivity mass is 0.46, and α uses ⟨√m⟩² = 0.46. Summed over the polar modes, α is 4.32, and with a mean phonon of 36 meV the length √(ħ/2mω) is 15.2 Å. The polaron is bound by 165 meV, and its mass is 1.3.", "Holes, at Γ: the conductivity mass is 7.9, and α uses ⟨√m⟩² = 9.1, over 3 bands. Summed over the polar modes, α is 19.16, and with a mean phonon of 36 meV the length √(ħ/2mω) is 3.4 Å. The polaron is bound by 1500 meV, and its mass is 31000. With the band's anisotropy, the coupling is taken to add to the polaron's mass as α = 21.59 would in a round band. The bands' mixing, which is left out, would make the polaron heavier. By direction and band, the masses run from about 6.0 to 69 or more, so one mass stands for them only roughly. The polaron's binding and mass count as no value, since so strongly coupled a carrier may well trap itself and hop, which a large polaron's model doesn't describe."]}, "run_times": {"this_property": ["r²SCAN DFPT Γ-point phonons, permittivity and Born charges with their ground state (10 atoms, 4×4×4 k-mesh, further k-points of its own for the field's response): 34 s on 4 vCPUs (Intel Xeon).", "r²SCAN single point with band energies (10 atoms, 4×4×4 k-mesh, bands at 49 k-points): 7 s on 4 vCPUs (AMD EPYC).", "Together these used 2.7 vCPU-minutes."]}}